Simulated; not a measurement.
{"formula": "MgZnSeS", "space_group": "P3m1", "property": "point defect", "of": {"defect": "Mg on Zn's site"}, "method": {"name": "HSE06 supercell at one k-point, with the atoms held where r²SCAN left them after a search in PBEsol, and corrected for its size", "program": "VASP 6.6.1, with our DFT code for the band gap and the permittivities, and pydefect 0.10.1 for the correction"}, "notes": ["Charges from +2 to −2 were calculated, in a supercell of 48 atoms whose images lie 10.4 Å apart. There, at one mean-value k-point, away from Γ, VASP relaxed 17 defect structures with PBEsol, and then, with r²SCAN, the best at each charge that the defect held. A relaxation stops, often at its first step in the second functional, once it is predicted to gain under 4 meV more in the first or 8 meV in the second, and that gain is counted. One that runs out of steps may have up to 50 meV left. The size correction (after Kumagai and Oba) uses a static permittivity of 7.8 to 8.2 by axis.", "An electron that might trap itself beside it wasn't sought. Only the nearest neighbours are listed, so longer bonds may be left out.", "The remaining notes are on the crystal's structure and ground state.", "The gap in r²SCAN is typically 20 to 30% too narrow, by our tests."], "caution": "Some of these results are doubtful; see the notes after them.", "structure": {"cell": {"a": 3.995, "c": 6.586}, "sites": [["Mg", "1a", 0, 0, 0], ["Zn", "1b", "1/3", "2/3", 0.4793], ["Se", "1b", "1/3", "2/3", 0.8512], ["S", "1a", 0, 0, 0.3727]], "relaxed_in": "r²SCAN", "starting_structure": "a calculated one from the Open Quantum Materials Database"}, "values": {"host_band_gap_eV": 2.86, "stable_charges": [0], "transition_levels": []}, "ground_state": {"method": "r²SCAN", "program": "our DFT code", "energy_above_hull_meV_per_atom": 86, "magnetic_order": "none"}, "notes_on_the_results": {"notes": ["VASP then ran HSE06 on two of the defect's structures and on the perfect cell, with the atoms held. Those are the states that were stable in r²SCAN or might become so, and the hybrid hasn't tested any other charge. The valence-band top is the perfect cell's highest level, moved by r²SCAN's step from its k-point to the true top, and the gap of 2.9 eV is HSE06's by our DFT code.", "The defect is neutral at every Fermi level, with no level found in the gap. No positive state was found to be stable in the gap (though the crossing (+2/0) lies only 0.16 eV inside the valence band). No negative state was found to be stable in the gap.", "Counting from the valence-band top, the study from r²SCAN's energies, in the same gap, has no level in the gap.", "At a charge of 0, it has 3 S at 2.51 Å and 1 Se at 2.55 Å, where Zn had 3 S at 2.41 Å and 1 Se at 2.45 Å.", "HSE06 often makes so wide a gap too narrow, by a few tenths of an eV or, in the widest, by over 2 eV, so levels may lie further from one edge or both than is given, and one just inside the true gap may be missed."], "on_the_method": {"known_error": "This sort of defect wasn't checked systematically, but donors' levels deeper than 0.1 eV were 0.3 eV from measured ones on average, and anion vacancies' 0.5 eV."}}, "run_times": {"this_property": ["Our DFT code, r²SCAN single point (4 atoms, 144 k-points): 6 s on 4 vCPUs (AMD EPYC).", "Our DFT code, HSE06 single point (4 atoms, 144 k-points): 11 s on 16 vCPUs (AMD EPYC).", "Our DFT code, r²SCAN single point with band energies (4 atoms, 243 k-points, bands at 4 k-points): 6 s on 4 vCPUs (AMD EPYC).", "Our DFT code, r²SCAN DFPT Γ-point phonons, permittivity and Born charges with their ground state (4 atoms, 196 k-points, further k-points of its own for the field's response): 20 s on 4 vCPUs (AMD EPYC).", "pydefect, finite-size charge corrections, 17 runs: 2 to 3 s each on 4 vCPUs, summing to 46 s.", "Its runs, timed or not, include those on the perfect crystal, and the semilocal search for the defect's structures."]}}